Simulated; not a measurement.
{"formula": "LaAl2", "space_group": "Fd-3m", "property": "the elastic constants, and the bulk, shear and Young's moduli", "method": {"name": "small strains, starting from the crystal as relaxed in optB88-vdW", "program": "VASP 6.6.1", "run_in": "optB88-vdW", "as_run": ["VASP strained the relaxed crystal, in optB88-vdW."], "in_general": "The cell is strained slightly along each independent direction, its atoms are relaxed, and the elastic constants are read from the stresses, in the ground state's own method and magnetic order. The moduli are Hill's means for a dense polycrystal at 0 K. They say how a perfect crystal gives at first, and nothing of when it yields or breaks. Our DFT code, VASP or ABINIT gives the forces and stresses, and our own scripts fit the constants to them. Outside our DFT code they also relax the atoms, and they correct VASP's stress for its cutoff."}, "notes": ["VASP strained the relaxed crystal, in optB88-vdW."], "values": {"bulk_modulus_in_GPa": 67, "shear_modulus_in_GPa": 44, "Young's_modulus_in_GPa": 108}, "structure": {"origin_choice": 2, "cell": {"a": 8.14}, "sites": [["La", "8a", 0.125, 0.125, 0.125], ["Al", "16d", 0.5, 0.5, 0.5]], "relaxed_in": "optB88-vdW", "starting_structure": "a calculated one from the Materials Project"}, "notes_on_the_results": {"notes": ["Elastic constants in GPa (atoms relaxed under strains of about 2%): C₁₁ = 137, C₁₂ = 32.8, C₄₄ = 38.9.", "A polycrystal, by Hill's mean: bulk modulus 67.4 GPa, shear modulus 43.7 GPa, Young's modulus 108 GPa, Poisson's ratio 0.23."]}, "run_times": {"this_calculation": ["The learned potential PET-OMat, finite-difference Hessian to precondition DFT's relaxation, 2 runs (6 atoms): 9 s each on 4 vCPUs (Intel Xeon).", "VASP, optB88-vdW relaxation in a fixed cell for the elastic constants, 2 runs (6 atoms, 12×12×12 k-mesh, 2 steps): 4.3 to 6.1 min each on 16 vCPUs (AMD EPYC).", "Together these used 2.8 vCPU-hours."]}}